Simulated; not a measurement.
{"formula": "Sr2TiO3F2", "space_group": "P4/nmm", "property": "orbital make-up of the electronic states", "method": {"name": "r²SCAN, with Löwdin's projections of the states", "program": "our DFT code", "known_error": "In our tests on 61 crystals, our DFT code and VASP agreed within 0.05 eV on a centre and 1 point on a share nine times in ten, but another choice of orbitals often changes a share by 10 to 60% of itself, and typically moves a centre by 0.1 eV, or by 0.3 for an early metal's d and 0.7 for a metal's p."}, "notes": ["Our DFT code projects the states on free atoms' orbitals, made orthogonal by Löwdin's method, and our own script averages over energy, so counts and shares are approximate.", "A shell's centre is the mean energy of the middle 80% of its filled states, over all its element's atoms, and its marks are the means around their 10% and 90% points. Its count includes its share of the bonds, so a formally empty shell has one too.", "What a shell has below the lowest energy that is counted, as in the 2s bands of N, O and F, is left out, so its count can be short.", "Energies are from the valence-band top, and states are counted down to −12 eV. A shell may have gaps between its marks, so its centre is a mean and needn't be a level. Weight in a distant band can pull a mark far out, and the centre too.", "The shares of the highest filled and the lowest empty state are means over any states that are degenerate with them. Those within 0.3 eV can differ, since a flatter band nearby can outweigh that state.", "The rest of the states lies in shells that aren't named, such as most elements' outer s, or in no orbital, as between the atoms. Most metals' empty p shells aren't projected on, so their neighbours' counts and shares take in part of that weight.", "The empty d shell of Sr is projected on for the shares, and not for the counts.", "The d shell of Sr is wide enough to take in part of the neighbours' states, so its weight in the filled states can be too high.", "The remaining notes are on the crystal's structure and ground state.", "The gap in r²SCAN is typically 20 to 30% too narrow, by our tests."], "structure": {"origin_choice": 2, "cell": {"a": 3.778, "c": 15.689}, "sites": [["Sr", "2c", 0.25, 0.25, 0.0967], ["Sr", "2c", 0.25, 0.25, 0.3966], ["Ti", "2c", 0.25, 0.25, 0.7371], ["O", "2c", 0.25, 0.25, 0.8483], ["O", "4f", 0.75, 0.25, 0.2948], ["F", "2a", 0.75, 0.25, 0], ["F", "2c", 0.25, 0.25, 0.5566]], "relaxed_in": "r²SCAN", "starting_structure": "a calculated one from the Materials Cloud three-dimensional crystals database, as copied in the data set Massive Atomic Diversity"}, "values": {"filled_shells": {"Ti 3d": {"electrons_per_atom": 2.0, "centre_eV": -3.26, "lower_mark_eV": -4.2, "upper_mark_eV": -2.2}, "O 2p": {"electrons_per_atom": 5.0, "centre_eV": -2.45, "lower_mark_eV": -3.9, "upper_mark_eV": -1.1}, "F 2p": {"electrons_per_atom": 5.8, "centre_eV": -3.97, "lower_mark_eV": -4.7, "upper_mark_eV": -2.8}}, "shares_within_0.3_eV_of_the_valence_band_top_percent": {"O 2p": 96, "Sr 4d": 3, "the rest": 1}, "shares_within_0.3_eV_of_the_conduction_band_bottom_percent": {"Ti 3d": 95, "O 2p": 3, "Sr 4d": 1}, "shares_of_the_highest_filled_state_percent": {"O 2p": 97, "Sr 4d": 2}, "shares_of_the_lowest_empty_state_percent": {"Ti 3d": 99, "Sr 4d": 1}}, "ground_state": {"method": "r²SCAN", "program": "our DFT code", "energy_above_hull_meV_per_atom": 75, "magnetic_order": "none"}, "run_times": {"this_property": ["Our DFT code, r²SCAN single point with density of states, 2 runs (16 atoms, 147 k-points, 900-point k-mesh for the density of states): 14 to 15 s each on 16 vCPUs (AMD EPYC).", "Of these, the runs added for the analysis of the shells (methods run: r²SCAN) used 3.7 vCPU-minutes.", "Of these, the runs added for the analysis of the band edges (methods run: r²SCAN) used 4.0 vCPU-minutes.", "A calculation may also rest on runs that weren't added for it."]}}